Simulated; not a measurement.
{"formula": "C16H12N6O6", "space_group": "P2_1/c", "property": "band gap", "method": {"name": "HSE06, without phonons or spin–orbit coupling, but for the values that name the coupling", "program": "dft", "known_error": ""}, "notes": ["HSE06's band edges were sought on its k-mesh, at points where the ground state's bands lie at or near their edges, and where its own levels pointed to a narrower gap. So a place that symmetry doesn't fix is usually taken from those bands, and is only rough.", "Coordinates of k are in the reciprocal axes of the conventional cell."], "values": {"band_gap_eV": 2.26, "gap_type": "indirect", "valence_top_at": "Γ", "conduction_bottom_at": "zone-boundary point k = (0, 0.5, 0.5)", "least_direct_gap_eV": 2.32, "least_direct_gap_at": "near k = (0, 0.4, 0)", "band_gap_with_spin_orbit_eV": 2.26}, "structure": {"cell": {"a": 6.997, "b": 8.191, "c": 14.012, "beta": 108.85}, "sites": [["C", "4e", 0.0064, 0.0317, 0.3505], ["C", "4e", 0.0854, 0.5846, 0.4151], ["C", "4e", 0.0847, 0.1214, 0.4384], ["C", "4e", 0.1383, 0.5687, 0.8231], ["C", "4e", 0.2903, 0.5439, 0.4575], ["C", "4e", 0.3705, 0.0767, 0.9071], ["C", "4e", 0.3942, 0.009, 0.468], ["C", "4e", 0.4063, 0.6223, 0.5476], ["H", "4e", -0.0101, 0.2058, 0.4622], ["H", "4e", 0.0934, 0.6421, 0.7553], ["H", "4e", 0.1507, 0.5386, 0.1956], ["H", "4e", 0.3563, 0.192, 0.1754], ["H", "4e", 0.428, 0.6589, 0.8553], ["H", "4e", 0.4755, 0.7615, 0.7242], ["O", "4e", 0.2695, 0.1493, 0.8304], ["O", "4e", 0.3403, 0.7295, 0.5916], ["O", "4e", 0.4987, 0.712, 0.2955], ["N", "4e", 0.0832, 0.1208, 0.1209], ["N", "4e", 0.277, 0.1083, 0.4976], ["N", "4e", 0.3314, 0.5778, 0.8817]], "relaxed_in": "r²SCAN+rVV10", "starting_structure": "a measured one from the Crystallography Open Database"}, "ground_state": {"method": "r²SCAN+rVV10", "program": "dft", "energy_above_hull_meV_per_atom": 270, "band_gap_eV": 1.55, "magnetic_order": "none"}, "notes_on_the_results": {"notes": ["Spin–orbit coupling doesn't change the gap in r²SCAN on this structure, and so is taken not to change HSE06's.", "The remaining notes are on the crystal's structure and ground state.", "Its volume ends 7% smaller than in the measured structure from which it began. The calculation leaves out thermal and zero-point expansion."]}, "run_times": {"this_property": ["HSE06 single point with band energies (80 atoms, 18 k-points, bands at 7 k-points): 35 s on 32 vCPUs (Intel Xeon).", "r²SCAN single point, 2 runs (80 atoms): 5 s (18 k-points) and 9 s (60 k-points) on 16 vCPUs (AMD EPYC).", "r²SCAN single point with band energies, 3 runs (80 atoms, 18 k-points): from 7 s (bands at 8 k-points) to 17 s (bands at 60 k-points) on 16 vCPUs (AMD EPYC), summing to 36 s.", "r²SCAN+SOC single point with band energies (80 atoms, 18 k-points, with a search for the band edges over many further k-points): 22 s on 16 vCPUs (AMD EPYC).", "Together these used 38 vCPU-minutes.", "Of these, the runs added for a study of the band edges with spin–orbit coupling (methods run: r²SCAN, r²SCAN+SOC) used 19 vCPU-minutes.", "A calculation may also rest on runs that weren't added for it."]}}